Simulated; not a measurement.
{"formula": "BaTa(PO4)2", "space_group": "C2/m", "property": "a calculation that gave no result", "of": {"calculation": "a search for hops corrected in HSE06", "settings": {"ion": "Ba", "by": "interstitial", "directions": 1}}, "method": {"name": "a search for hops corrected in HSE06, for the crystal as relaxed in r²SCAN", "program": "dft"}, "notes": ["The remaining notes are on the crystal's structure and ground state.", "The magnetic orders were compared without spin–orbit coupling, which is strong on Ta, and can change which is lowest.", "r²SCAN can choose the wrong magnetic order, or give one to a crystal that really has none."], "caution": "The crystal's structure or ground state is in some doubt; see the notes after the results.", "structure": {"cell": {"a": 8.424, "b": 5.249, "c": 7.971, "beta": 95.15}, "sites": [["Ba", "2a", 0, 0, 0], ["Ta", "2c", 0, 0, 0.5], ["P", "4i", 0.3655, 0, 0.7171], ["O", "4i", 0.2272, 0, 0.5753], ["O", "4i", 0.311, 0, 0.8924], ["O", "8j", 0.035, 0.2579, 0.3076]], "relaxed_in": "r²SCAN", "starting_structure": "a calculated one from the Alexandria database"}, "ground_state": {"method": "r²SCAN", "program": "dft", "energy_above_hull_meV_per_atom": 72, "magnetic_order": "antiferromagnetic"}, "notes_on_the_results": {"notes": ["No barrier is given for interstitial Ba, since in the supercell of one of the interstitial's forms, atoms over 4.5 Å from the interstitial ended with their orbitals filled otherwise than in the perfect crystal. The search ran in the learned potential PET-OMat, in a supercell of 48 atoms that repeats every 9.5 Å, with the crystal's lattice held. The interstitial is made by adding Ba²⁺, against a uniform background charge. The lattice is r²SCAN's, and HSE06's own could give another barrier. r²SCAN by the DFT code ran first, and put the saddle that seems to limit the path at 1.93 eV above one form of the interstitial, which needn't be the lowest in r²SCAN, with no correction for the cell's size. That isn't HSE06's value. As the potential relaxes it in this supercell, without DFT, the interstitial can rest in several forms. The lowest turned up only along one of the paths, and is at (0.32, 0.00, 0.21), with 8 O at 2.50 to 2.90 Å, 3 more O at 2.92 to 3.22 Å, 3 P at 3.14 to 3.38 Å and 3 Ba at 3.51 to 3.76 Å (1 atom of P has moved 1.3 Å). Form A, which is 1.06 eV higher, is at (0.29, 0.00, 0.25), with 10 O at 2.60 to 2.91 Å and 3 P at 3.00 to 3.16 Å. Energies are counted from the interstitial's lowest form, and the potential's values, in the same supercell, are in brackets. Those values, all of the potential's other figures below and the lengths of the hops come from structures that the potential relaxed and DFT didn't. The hop calculated in HSE06 is one of 4.96 Å along ⟨110⟩, with its saddle at 1.80 eV (1.88). The potential's own energies, on structures that it relaxed and DFT didn't, give 1.88 eV in this supercell. Taken as they stand, DFT's give a path in the ab plane at 1.80 eV. That figure fails a check, so it may be far off, and doesn't count as a value. In the supercell the potential has 1.88 eV for the saddle that limits its own easiest path, and on the same structures, with no atom moved, a second potential, MACE-MPA-0, has 1.50 eV.", "The remaining notes are on the crystal's structure and ground state.", "Without a U, the gap in r²SCAN of a compound with moments on an open d shell can be several times too narrow."]}, "run_times": {"this_calculation": ["PBEsol+U single point, 2 runs (24 atoms, 12 k-points, spin-polarised): 11 to 16 s each on 4 vCPUs.", "PBEsol+U search for the lowest filling of the orbitals (24 atoms, 12 k-points, spin-polarised, light settings): 73 s on 4 vCPUs (Intel Xeon).", "HSE06 single point, 7 runs (spin-polarised): from 30 s (24 atoms, 16 k-points) to 2.8 min (49 atoms, 9 k-points, charged cell) on 16 vCPUs (AMD EPYC), summing to 13 min.", "r²SCAN single point (24 atoms, 16 k-points, spin-polarised): 15 s on 4 vCPUs (AMD EPYC).", "r²SCAN single point, 11 runs (49 atoms, 9 k-points, spin-polarised, charged cell): 14 to 46 s each on 16 vCPUs, summing to 4.1 min.", "The learned potential PET-OMat, relaxations and nudged elastic bands for an interstitial's hops, then single points of the smaller cell in MACE-MPA-0 (49 atoms, at least 9 paths, minima and saddles relaxed again with 289 atoms): 88 min on 16 vCPUs (AMD EPYC).", "The learned potential PET-OMat, finite-difference Hessian to precondition DFT's steps, 2 runs (49 atoms): 22 to 33 s each on 4 vCPUs (Intel Xeon).", "Together these used 28 vCPU-hours."]}}